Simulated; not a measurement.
{"series": "Exchange of I in SiH2I2 with a co-reactant, in the gas", "what_changes": "the co-reactant", "about": "These values are gathered from the members' own records, and the series may have further members that aren't given here. A pair of members is compared in the methods that have both. The methods disagree on it if two put it in opposite orders, each by more than any stated margin, and it's otherwise too close to tell if one is within that margin. Signs are counted likewise. A percentage is null where the mean size is within the margin. Agreement between methods doesn't show that they're right.", "quantities": [{"quantity": "the reaction's enthalpy at 298 K, in kJ/mol", "methods_and_checks": ["Single points, in Gaussian bases, on PBE0-D3(BJ) structures, with shared vibrational and spin–orbit terms. CCSD(T) is in a triple-zeta basis, with MP2's correction to quadruple zeta. A member may never have been made. The check that follows covers only the members that are marked as within it. On 30 measured exchange enthalpies (nearly all the mean, per ligand, of replacing all of a centre's halides, methyls or hydrides with HF or water), ωB97M-V is off by a mean of 5 kJ/mol (11%), and passes the marks that were set beforehand."], "members": [{"member": "HF, which leaves F on the centre and gives H–I", "note": "It's within the check.", "ωB97M-V": -54.8, "PBE0-D3(BJ)": -39.7, "r²SCAN-D4": -54.2, "ωB97M(2)": -51.5, "CCSD(T)": -53.6}, {"member": "NH3, which leaves NH2 on the centre and gives H–I", "note": "It's within the check.", "ωB97M-V": 13.2, "PBE0-D3(BJ)": 21.9, "r²SCAN-D4": 16.1, "ωB97M(2)": 16.2, "CCSD(T)": 14.8}, {"member": "H2O, which leaves OH on the centre and gives H–I", "note": "It's within the check.", "ωB97M-V": -20.5, "PBE0-D3(BJ)": -8.3, "r²SCAN-D4": -19.2, "ωB97M(2)": -17.7, "CCSD(T)": -19.4}], "agreement": {"margin": 4.0, "all methods": {"on_each_member's_sign": {"agree": 3, "disagree": 0}, "on_each_pair's_order": {"agree": 3, "disagree": 0}}, "PBE0-D3(BJ) against ωB97M-V": {"on_each_member's_sign": {"agree": 3, "disagree": 0}, "on_each_pair's_order": {"agree": 3, "disagree": 0}, "mean_difference": 12.0, "mean_absolute_difference_as_percent_of_the_mean_size": 40.7, "mean_absolute_difference_in_changes_between_members_as_percent_of_their_mean_size": 9.4}, "r²SCAN-D4 against ωB97M-V": {"on_each_member's_sign": {"agree": 3, "disagree": 0}, "on_each_pair's_order": {"agree": 3, "disagree": 0}, "mean_difference": 1.6, "mean_absolute_difference_as_percent_of_the_mean_size": 5.4, "mean_absolute_difference_in_changes_between_members_as_percent_of_their_mean_size": 3.4}, "ωB97M(2) against ωB97M-V": {"on_each_member's_sign": {"agree": 3, "disagree": 0}, "on_each_pair's_order": {"agree": 3, "disagree": 0}, "mean_difference": 3.03, "mean_absolute_difference_as_percent_of_the_mean_size": 10.3, "mean_absolute_difference_in_changes_between_members_as_percent_of_their_mean_size": 0.7}, "CCSD(T) against ωB97M-V": {"on_each_member's_sign": {"agree": 3, "disagree": 0}, "on_each_pair's_order": {"agree": 3, "disagree": 0}, "mean_difference": 1.3, "mean_absolute_difference_as_percent_of_the_mean_size": 4.4, "mean_absolute_difference_in_changes_between_members_as_percent_of_their_mean_size": 0.7}}}, {"quantity": "the saddle point's enthalpy over the separate reactants at 298 K, in kJ/mol", "methods_and_checks": ["Single points, in Gaussian bases, on PBE0-D3(BJ) structures, with shared vibrational and spin–orbit terms. CCSD(T) is in a triple-zeta basis, with MP2's correction to quadruple zeta. A member may never have been made. The check that follows covers only the members that are marked as within it. A check on 9 measured activation energies (of β-hydride elimination from alkyls of B, Al and Ga, and of the decay of SiH4, Si2H6 and GeH4) missed its marks, as only 5 gave a saddle in PBE0. With ωB97M-V added for such saddles, 9 of the same cases give one, and ωB97M-V is off by a mean of 10 kJ/mol (6.3%), and most on Si2H6, whose saddle lies under its products. Its changes between like molecules are 83% off, and too few are clear for a verdict. Any complex of the two reactants isn't calculated here. Where a Lewis acid meets a base such as NH3 or H2O, the barrier from their complex can be higher by 100 kJ/mol or more."], "members": [{"member": "HF, which leaves F on the centre and gives H–I", "ωB97M-V": 97.3, "PBE0-D3(BJ)": 96.0, "r²SCAN-D4": 86.9, "ωB97M(2)": 105.8, "CCSD(T)": 110.1}, {"member": "NH3, which leaves NH2 on the centre and gives H–I", "ωB97M-V": 17.2, "PBE0-D3(BJ)": 6.8, "r²SCAN-D4": 0.7, "ωB97M(2)": 17.1, "CCSD(T)": 16.9}, {"member": "H2O, which leaves OH on the centre and gives H–I", "ωB97M-V": 41.4, "PBE0-D3(BJ)": 38.3, "r²SCAN-D4": 33.7, "ωB97M(2)": 46.1, "CCSD(T)": 49.9}], "agreement": {"margin": 4.0, "all methods": {"on_each_member's_sign": {"agree": 2, "disagree": 0, "too_close_to_tell": 1}, "on_each_pair's_order": {"agree": 3, "disagree": 0}}, "PBE0-D3(BJ) against ωB97M-V": {"on_each_member's_sign": {"agree": 3, "disagree": 0}, "on_each_pair's_order": {"agree": 3, "disagree": 0}, "mean_difference": -4.93, "mean_absolute_difference_as_percent_of_the_mean_size": 9.5, "mean_absolute_difference_in_changes_between_members_as_percent_of_their_mean_size": 11.4}, "r²SCAN-D4 against ωB97M-V": {"on_each_member's_sign": {"agree": 2, "disagree": 0, "too_close_to_tell": 1}, "on_each_pair's_order": {"agree": 3, "disagree": 0}, "mean_difference": -11.5, "mean_absolute_difference_as_percent_of_the_mean_size": 22.2, "mean_absolute_difference_in_changes_between_members_as_percent_of_their_mean_size": 11.0}, "ωB97M(2) against ωB97M-V": {"on_each_member's_sign": {"agree": 3, "disagree": 0}, "on_each_pair's_order": {"agree": 3, "disagree": 0}, "mean_difference": 4.37, "mean_absolute_difference_as_percent_of_the_mean_size": 8.5, "mean_absolute_difference_in_changes_between_members_as_percent_of_their_mean_size": 10.7}, "CCSD(T) against ωB97M-V": {"on_each_member's_sign": {"agree": 3, "disagree": 0}, "on_each_pair's_order": {"agree": 3, "disagree": 0}, "mean_difference": 7.0, "mean_absolute_difference_as_percent_of_the_mean_size": 13.9, "mean_absolute_difference_in_changes_between_members_as_percent_of_their_mean_size": 16.4}}}]}